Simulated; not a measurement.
{"formula": "Cs3Ce2BiTe6", "space_group": "C2/m", "property": "orbital make-up of the electronic states", "method": {"name": "r²SCAN+rVV10, with Löwdin's projections of the states", "program": "our DFT code", "known_error": "In our tests on 61 crystals, our DFT code and VASP agreed within 0.05 eV on a centre and 1 point on a share nine times in ten, but another choice of orbitals often changes a share by 10 to 60% of itself, and typically moves a centre by 0.1 eV, or by 0.3 for an early metal's d and 0.7 for a metal's p."}, "notes": ["Our DFT code projects the states on free atoms' orbitals, made orthogonal by Löwdin's method, and our own script averages over energy, so counts and shares are approximate.", "A shell's centre is the mean energy of the middle 80% of its filled states, over all its element's atoms, and its marks are the means around their 10% and 90% points. Its count includes its share of the bonds, so a formally empty shell has one too.", "Energies are from the valence-band top, and states are counted down to −12 eV, or −17 for Cs 5p, Ce 5d, Bi 6s, Bi 6p, Te 5s and Te 5p. A shell may have gaps between its marks, so its centre is a mean and needn't be a level. Weight in a distant band can pull a mark far out, and the centre too.", "The shares of the highest filled and the lowest empty state are means over any states that are degenerate with them. Those within 0.3 eV can differ, since a flatter band nearby can outweigh that state.", "The rest of the states lies in shells that aren't named, such as most elements' outer s, or in no orbital, as between the atoms. Most metals' empty p shells aren't projected on, so their neighbours' counts and shares take in part of that weight.", "The empty d shell of Cs isn't projected on, so the other atoms' shares take in part of that weight.", "The d shell of Ce is wide enough to take in part of the neighbours' states, so its weight in the filled states can be too high.", "These states are calculated without spin–orbit coupling, which would split Bi 6p, Ce 4f, Cs 5p and Te 5p.", "The remaining notes are on the crystal's structure and ground state.", "r²SCAN leaves the 4f electron of trivalent Ce at the Fermi level, which can make an insulator a metal. A partly filled 4f shell has several states in r²SCAN, and a calculation can end in one that is up to 0.1 eV per atom above the lowest.", "With spin–orbit coupling a gap in r²SCAN+rVV10 is usually too narrow, so it needn't be nearer the real one than the gap without.", "r²SCAN+rVV10 can choose the wrong magnetic order, or give one to a crystal that really has none."], "caution": "The crystal's structure or ground state is in some doubt; see the notes after the results.", "structure": {"cell": {"a": 8.072, "b": 13.985, "c": 9.248, "beta": 106.93}, "sites": [["Cs", "2a", 0, 0, 0], ["Cs", "4g", 0, 0.332, 0], ["Ce", "4h", 0, 0.1665, 0.5], ["Bi", "2d", 0, 0.5, 0.5], ["Te", "4i", 0.2362, 0, 0.6966], ["Te", "8j", 0.23, 0.3353, 0.6958]], "relaxed_in": "r²SCAN+rVV10", "starting_structure": "a calculated one from the Alexandria database"}, "values": {"filled_shells": {"Cs 5p": {"electrons_per_atom": 6.0, "centre_eV": -9.2, "lower_mark_eV": -9.6, "upper_mark_eV": -9.0}, "Ce 5d": {"electrons_per_atom": 1.7, "centre_eV": null, "lower_mark_eV": null, "upper_mark_eV": -1.6}, "Ce 4f": {"electrons_per_atom": 1.2, "centre_eV": -0.15, "lower_mark_eV": -1.4, "upper_mark_eV": 0.0}, "Bi 6s": {"electrons_per_atom": 2.0, "centre_eV": -11.13, "lower_mark_eV": -12.4, "upper_mark_eV": -5.1}, "Bi 6p": {"electrons_per_atom": 2.4, "centre_eV": null, "lower_mark_eV": null, "upper_mark_eV": -2.7}, "Te 5s": {"electrons_per_atom": 1.8, "centre_eV": -10.56, "lower_mark_eV": -11.2, "upper_mark_eV": -9.2}, "Te 5p": {"electrons_per_atom": 4.8, "centre_eV": -2.0, "lower_mark_eV": -3.4, "upper_mark_eV": -1.2}}, "shares_within_0.3_eV_of_the_valence_band_top_percent": {"Ce 4f": 100}, "shares_within_0.3_eV_of_the_conduction_band_bottom_percent": {"Ce 4f": 91, "Te 5p": 3, "Ce 5d": 3, "Bi 6p": 1, "the rest": 2}, "shares_of_the_highest_filled_state_percent": {"Ce 4f": 100}, "shares_of_the_lowest_empty_state_percent": {"Ce 4f": 86, "Ce 5d": 7, "Bi 6p": 3, "Te 5p": 2, "the rest": 2}}, "ground_state": {"method": "r²SCAN+rVV10", "program": "our DFT code", "energy_above_hull_meV_per_atom": 6, "magnetic_order": "antiferromagnetic", "kind_of_order_is_decided_in_this_method": false}, "notes_on_the_results": {"notes": ["Part of Ce 5d lies far down, among the s bands, which pull its lower mark down to −9.3 eV, and can pull its centre too, which comes out at −2.81 eV, so neither is given as a value.", "Part of Bi 6p lies far down, among the s bands, which pull its lower mark down to −8.7 eV, and can pull its centre too, which comes out at −3.83 eV, so neither is given as a value.", "The highest energy at which Cs 5p holds most of the states is −8.76 eV, and the next band begins 4.95 eV above that.", "The remaining notes are on the crystal's structure and ground state.", "The magnetic order is undecided, since the lowest states are too close to rank with confidence.", "The ground state's band edges weren't searched for again with spin–orbit coupling, so its gap with that may be too wide.", "Beside the open 4f shell of trivalent Ce, the gap in r²SCAN+rVV10 usually opens at the 4f levels, and one of this size was typically a third of HSE06's in our tests."]}, "run_times": {"this_property": ["Our DFT code, r²SCAN+rVV10 single point with density of states, with its SCF unconverged (24 atoms, 36 k-points, 196-point k-mesh for the density of states, spin-polarised): 10 min on 16 vCPUs (Intel Xeon).", "Our DFT code, r²SCAN+rVV10 single point with density of states (24 atoms, 36 k-points, 196-point k-mesh for the density of states, spin-polarised): 19 min on 32 vCPUs (Intel Xeon).", "Together these used 13 vCPU-hours."]}}